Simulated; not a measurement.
{"formula": "C5H5N3OS", "space_group": "P2_1/c", "property": "orbital make-up of the electronic states", "method": {"name": "r²SCAN+rVV10, with Löwdin's projections of the states", "program": "our DFT code", "known_error": "In our tests on 61 crystals, our DFT code and VASP agreed within 0.05 eV on a centre and 1 point on a share nine times in ten, but another choice of orbitals often changes a share by 10 to 60% of itself, and typically moves a centre by 0.1 eV, or by 0.3 for an early metal's d and 0.7 for a metal's p."}, "notes": ["Our DFT code projects the states on free atoms' orbitals, made orthogonal by Löwdin's method, and our own script averages over energy, so counts and shares are approximate.", "A shell's centre is the mean energy of the middle 80% of its filled states, over all its element's atoms, and its marks are the means around their 10% and 90% points. Its count includes its share of the bonds, so a formally empty shell has one too.", "Energies are from the valence-band top, and states are counted down to −12 eV. A shell may have gaps between its marks, so its centre is a mean and needn't be a level. Weight in a distant band can pull a mark far out, and the centre too.", "The shares of the highest filled and the lowest empty state are means over any states that are degenerate with them. Those within 0.3 eV can differ, since a flatter band nearby can outweigh that state.", "The rest of the states lies in shells that aren't named, such as most elements' outer s, or in no orbital, as between the atoms.", "The remaining notes are on the crystal's structure and ground state.", "In a crystal of molecules, the gap in r²SCAN+rVV10 was typically 35 to 45% narrower than by G₀W₀ in our tests."], "caution": "Some of these results are doubtful; see the notes after them.", "values": {"filled_shells": {"C 2p": {"electrons_per_atom": 2.5, "centre_eV": -5.22, "lower_mark_eV": -9.4, "upper_mark_eV": -1.5}, "H 1s": {"electrons_per_atom": 0.6, "centre_eV": -6.25, "lower_mark_eV": -10.9, "upper_mark_eV": -3.1}, "O 2p": {"electrons_per_atom": 4.7, "centre_eV": -4.99, "lower_mark_eV": -10.0, "upper_mark_eV": -1.2}, "N 2p": {"electrons_per_atom": 3.4, "centre_eV": -4.49, "lower_mark_eV": -8.9, "upper_mark_eV": -0.9}, "S 3p": {"electrons_per_atom": 3.9, "centre_eV": -2.53, "lower_mark_eV": -6.4, "upper_mark_eV": -0.1}}, "shares_within_0.3_eV_of_the_valence_band_top_percent": {"S 3p": 50, "N 2p": 25, "C 2p": 13, "O 2p": 7, "H 1s": 3, "the rest": 2}, "shares_within_0.3_eV_of_the_conduction_band_bottom_percent": {"C 2p": 52, "N 2p": 33, "S 3p": 4, "H 1s": 1, "the rest": 9}, "shares_of_the_highest_filled_state_percent": {"S 3p": 59, "N 2p": 22, "C 2p": 8, "O 2p": 6, "H 1s": 3, "the rest": 2}, "shares_of_the_lowest_empty_state_percent": {"C 2p": 52, "N 2p": 34, "S 3p": 4, "H 1s": 1, "the rest": 9}}, "structure": {"cell": {"a": 4.277, "b": 13.37, "c": 11.425, "beta": 94.83}, "sites": [["C", "4e", 0.0415, 0.2108, 0.2968], ["C", "4e", 0.1453, 0.6955, 0.1109], ["C", "4e", 0.2602, 0.7325, 0.5358], ["C", "4e", 0.2678, 0.603, 0.0742], ["C", "4e", 0.3391, 0.5614, 0.6659], ["H", "4e", 0.2089, 0.5944, 0.7342], ["H", "4e", 0.3016, 0.0192, 0.1642], ["H", "4e", 0.3452, 0.0377, 0.5813], ["H", "4e", 0.4112, 0.0768, 0.8191], ["H", "4e", 0.4418, 0.2464, 0.6018], ["O", "4e", 0.2181, 0.5153, 0.1206], ["N", "4e", 0.1951, 0.2233, 0.2193], ["N", "4e", 0.4339, 0.7176, 0.9637], ["N", "4e", 0.4409, 0.6175, 0.9841], ["S", "4e", 0.194, 0.6049, 0.521]], "relaxed_in": "r²SCAN+rVV10", "starting_structure": "a measured one from the Crystallography Open Database"}, "ground_state": {"method": "r²SCAN+rVV10", "program": "our DFT code", "energy_above_hull_meV_per_atom": 269, "magnetic_order": "none"}, "notes_on_the_results": {"notes": ["What a shell has below the lowest energy that is counted, as in the 2s bands of N, O and F, is left out, so its count can be short. That limit may run through a band here, so the marks and centres of H 1s may depend on it.", "The remaining notes are on the crystal's structure and ground state.", "Its volume ends 7% smaller than in the measured structure from which it began. The calculation leaves out thermal and zero-point expansion."]}, "run_times": {"this_property": ["Our DFT code, r²SCAN+rVV10 single point with density of states (60 atoms, 54 k-points, 325-point k-mesh for the density of states): 4.9 min on 16 vCPUs (Intel Xeon)."]}}